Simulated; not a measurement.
{"formula": "CoCrTeO6", "space_group": "P-31c", "property": "band gap", "method": {"name": "HSE06, without phonons or spin–orbit coupling", "program": "dft", "known_error": "In our tests on 44 magnetic insulators of 3d metals, HSE06 missed the measured gap, mostly an edge of absorption, by 0.7 eV on average, and was usually too wide."}, "notes": ["Those differ slightly, which adds to the error of any difference between the runs, and can by itself fail a check.", "The least direct gap is taken within one spin.", "HSE06 can hold up moments and open a false gap in a compound that is really a metal, as many with one d electron or a mixed valence are.", "HSE06 with spin–orbit coupling isn't set up here for magnets.", "Spin–orbit coupling, which is left out, may change this gap.", "The remaining notes are on the crystal's structure and ground state.", "r²SCAN+U can choose the wrong magnetic order, or give one to a crystal that really has none."], "caution": "The crystal's structure or ground state is in some doubt; see the notes after the results.", "values": {"band_gap_eV": 0.92, "gap_type": "indirect", "valence_top_at": "M", "conduction_bottom_at": "Γ", "least_direct_gap_eV": 1.09, "least_direct_gap_at": "Γ", "band_gap_with_spin_orbit_eV": null, "sizes_of_the_largest_moments_within_atomic_spheres_μB": {"Co": 2.67, "Cr": 1.72}}, "structure": {"cell": {"a": 5.023, "c": 8.816}, "sites": [["Co", "2b", 0, 0, 0], ["Cr", "2c", "1/3", "2/3", 0.25], ["Te", "2d", "2/3", "1/3", 0.25], ["O", "12i", -0.001, 0.352, 0.633]], "relaxed_in": "r²SCAN+U (U = 2.3 eV on Co and 1 eV on Cr)", "starting_structure": "a calculated one from the Alexandria database"}, "ground_state": {"method": "r²SCAN+U", "program": "dft", "energy_above_hull_meV_per_atom": 72, "band_gap_eV": 0.0, "band_gap_with_spin_orbit_eV": 0.0, "magnetic_order": "ferrimagnetic"}, "notes_on_the_results": {"notes": ["Both edges belong to the minority spin.", "The structure was relaxed as a metal's, since r²SCAN+U leaves it no gap.", "The remaining notes are on the crystal's structure and ground state.", "The Co and Cr ions lie on a symmetry axis and, by a rough count from the net moment, may have their d level partly filled, and no run started from a Jahn–Teller distortion that alternates from ion to ion. So r²SCAN+U could have missed a gap that needs such a distortion, or an order of the orbitals or charges.", "The crystal comes out as a metal with its U, which suits insulators: a U favours moments, and an order of charges or orbitals that would open a gap can be missed."]}, "run_times": {"this_property": ["HSE06 single point with band energies, 2 runs (18 atoms, 75 k-points, spin-polarised): 89 s (bands at 3 k-points) and 1.9 min (bands at 4 k-points) on 16 vCPUs (AMD EPYC).", "PBEsol+U single point, 6 runs (18 atoms, 18 k-points, spin-polarised): 9 to 19 s each on 4 vCPUs (AMD EPYC), summing to 89 s.", "PBEsol+U search for the lowest filling of the orbitals (18 atoms, 18 k-points, spin-polarised, light settings): 50 s on 4 vCPUs (AMD EPYC).", "HSE06 single point with band energies (18 atoms, 75 k-points, bands at 4 k-points, spin-polarised): 6.1 min on 16 vCPUs (AMD EPYC).", "Together these used 2.7 vCPU-hours."]}}